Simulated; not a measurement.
{"formula": "Bi3ScMo2O12", "space_group": "C2/c", "property": "refractive index and optical absorption", "method": {"name": "r²SCAN by independent particles, moved to HSE06's gap, without excitons, local fields, phonons or spin–orbit coupling", "program": "dft", "known_error": "In our tests on 54 crystals with direct gaps over 1.2 eV, it missed the refractive index measured below the gap by 3% on average, while Abbe numbers were about a quarter too high, and absorption near the edge was often only half the measured."}, "notes": ["If p, d or f levels of Bi form a band edge, spin–orbit coupling mixes them, which can shrink the spread between polarisations.", "The onsets share the error of HSE06's gap. In our tests on 25 oxides of early transition metals to which it gave 2 to 4 eV, HSE06 missed the measured gap, mostly an edge of absorption, by 0.4 eV on average, and was usually too wide.", "Coordinates of k are in the reciprocal axes of the conventional cell.", "The remaining notes are on the crystal's structure and ground state.", "With spin–orbit coupling a gap in r²SCAN is usually too narrow, so it needn't be nearer the real one than the gap without."], "caution": "Some of these results are doubtful; see the notes after them.", "structure": {"cell": {"a": 17.03, "b": 11.61, "c": 5.316, "beta": 104.54}, "sites": [["Bi", "4e", 0, 0.1621, 0.25], ["Bi", "8f", 0.1542, 0.3823, 0.4339], ["Sc", "4e", 0, 0.5897, 0.25], ["Mo", "8f", 0.1695, 0.1271, 0.9302], ["O", "8f", 0.0487, 0.2945, 0.53], ["O", "8f", 0.0822, 0.4764, 0.0843], ["O", "8f", 0.097, 0.0422, 0.7222], ["O", "8f", 0.1174, 0.2145, 0.1233], ["O", "8f", 0.216, 0.2129, 0.7356], ["O", "8f", 0.2488, 0.0451, 0.1346]], "relaxed_in": "r²SCAN", "starting_structure": "a calculated one from the Materials Project"}, "values": {"refractive_index_at_long_wavelengths": 2.27, "electronic_permittivity": 5.14, "refractive_index_at_589_nm": 2.35, "refractive_index_at_589_nm_by_polarisation": {"along b": 2.31, "at 18° from c": 2.36, "at 33° from a": 2.39}, "birefringence_at_long_wavelengths": 0.063, "birefringence_at_589_nm": 0.078, "abbe_number": 20, "onset_of_direct_absorption_at_1_per_μm_eV": 3.91, "onset_above_band_gap_eV": 0.04, "onset_of_direct_absorption_at_10_per_μm_eV": 3.98, "direct_absorption_at_589_nm_per_μm": 0, "efficiency_of_an_ideal_solar_cell_0.5_μm_thick_by_direct_absorption_percent": 0.1}, "ground_state": {"method": "r²SCAN", "program": "dft", "energy_above_hull_meV_per_atom": 0, "magnetic_order": "none"}, "notes_on_the_results": {"notes": ["Every transition is moved up by 0.78 eV, which makes the least direct gap 3.91 eV, as in HSE06. The band gap in HSE06 is 3.87 eV, and without phonons nothing is absorbed between the two.", "The transition across r²SCAN's least direct gap, at a point near k = (1, 0, −0.43), is allowed: its Kane energy 2|p|²/m is 1.10 eV, as a mean over polarisations.", "Some polarisation reaches 1 per μm at 3.91 eV, and at 4.16 eV all of them do, a spread of 0.25 eV. The first polarisation lies along c and the last along b, 90° apart.", "Up to 11 eV, the mean ε₂, smoothed by 0.1 eV, has peaks of 6.2 at 6.1 eV and 7.7 at 8.4 eV.", "Spin–orbit coupling, which is left out, narrows the least direct gap by 0.17 eV, and may move the onsets by as much.", "The remaining notes are on the crystal's structure and ground state.", "The ground state's band edges weren't searched for again with spin–orbit coupling, so its gap with that may be too wide.", "Without spin–orbit coupling, a wide gap in r²SCAN of an oxide of Bi is typically within about 10% of the measured edge of absorption."]}, "run_times": {"this_property": ["HSE06 single point with band energies (36 atoms, 12 k-points, bands at 6 k-points): 40 s on 16 vCPUs (AMD EPYC).", "r²SCAN single point with independent-particle optics (36 atoms, 36 k-points, 295 bands, k·p interpolation between the k-points): 66 s on 16 vCPUs (AMD EPYC).", "r²SCAN single point with independent-particle optics (36 atoms, 36 k-points, 1 k-point for the optics, 87 empty bands): 27 s on 16 vCPUs (AMD EPYC).", "Together these used 35 vCPU-minutes."]}}